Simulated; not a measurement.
{"formula": "Ag9Zn2In", "space_group": "P4/mmm", "property": "electric field gradients and quadrupole couplings", "method": {"name": "r²SCAN", "program": "dft", "known_error": "In our tests on 74 crystals, 83 quadrupole couplings of various elements lay typically 10% from the measured ones, and within 25% four times in five, though small ones can be far off."}, "notes": ["The gradients are for atoms at rest. Vzz is the tensor's principal value of largest size. A coupling is the size of eQVzz/h, for the isotope's tabulated quadrupole moment Q (Stone, IAEA, INDC(NDS)-0833, 2021). A site's number counts its element's sites in the structure's order.", "Spin–orbit coupling is left out, which can move the gradients at and beside In. In our tests it moved some heavy elements' by next to nothing, and Bi's in Bi₂Se₃ by over half."], "caution": "Some of these results are doubtful; see the notes after them.", "structure": {"cell": {"a": 4.107, "c": 12.161}, "sites": [["Ag", "1a", 0, 0, 0], ["Ag", "2e", 0, 0.5, 0.5], ["Ag", "2g", 0, 0, 0.3387], ["Ag", "4i", 0, 0.5, 0.1766], ["Zn", "2h", 0.5, 0.5, 0.3383], ["In", "1c", 0.5, 0.5, 0]], "relaxed_in": "r²SCAN", "starting_structure": "a calculated one from the Alexandria database"}, "values": {"sites": {"Ag1": {"Vzz_1e21_V_per_m2": -3.29, "asymmetry": 0.0}, "Ag2": {"Vzz_1e21_V_per_m2": -3.6, "asymmetry": 0.0}, "Ag3": {"Vzz_1e21_V_per_m2": -3.01, "asymmetry": 0.0}, "Ag4": {"Vzz_1e21_V_per_m2": -3.05, "asymmetry": 0.06}, "Zn": {"Vzz_1e21_V_per_m2": null}, "In": {"Vzz_1e21_V_per_m2": -0.49, "asymmetry": 0.0, "Vzz_axis": "along c", "isotope": "115In", "quadrupole_coupling_size_MHz": 9.09, "highest_NQR_line_MHz": 1.51}}}, "ground_state": {"method": "r²SCAN", "program": "dft", "energy_above_hull_meV_per_atom": 18, "magnetic_order": "none"}, "notes_on_the_results": {"notes": ["In 10²¹ V/m², Vzz comes out as +0.27 (asymmetry 0.00) at Zn. That isn't given as a value, since it changes much with the k-points.", "At In, a coarser mesh of k-points changes the gradient by 17%.", "By Löwdin's projections, In's p orbital along the axis of Vzz holds 0.98 electrons, and the two across it 0.88 each on average. These counts move charge from anions to cations, so they compare only between sites with like neighbours, and to about 0.03 electron. In our tests an imbalance of under 0.2 electron followed the gradient poorly.", "At Ag1, Ag2, Ag3 and Ag4, a coarser mesh of k-points may change the gradient by up to a quarter, or by 0.04 × 10²¹ V/m² where it is small."]}, "run_times": {"this_property": ["r²SCAN single point with electric field gradients (12 atoms, 968 k-points): 15 s on 16 vCPUs (AMD EPYC).", "r²SCAN single point with electric field gradients (12 atoms, 432 k-points): 24 s on 4 vCPUs (AMD EPYC).", "r²SCAN single point (12 atoms, 432 k-points): 38 s on 4 vCPUs (AMD EPYC).", "Together these used 8.1 vCPU-minutes."]}}